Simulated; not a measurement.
{"series": "Ga on Zn in ZnSe", "what_changes": "the dopant's concentration, and with it the shape of its ordered array", "about": "These values are gathered from the members' own records, and the series may have further members that aren't given here. A pair of members is compared in the methods that have both. The methods disagree on it if two put it in opposite orders, each by more than any stated margin, and it's otherwise too close to tell if one is within that margin. Signs are counted likewise. A percentage is null where the mean size is within the margin. Agreement between methods doesn't show that they're right.", "quantities": [{"quantity": "the gap between the cell's own filled and empty bands, at the undoped lattice, in eV", "methods_and_checks": ["Plane-wave PAW calculations in VASP 6.6.1 (our patched build) of ordered supercells with the undoped lattice, on r²SCAN's structures (with rVV10 in a layered host), with no spin–orbit coupling. Our own script unfolds their bands onto the host's. It's over the k-points that were run, and counts the dopant's own bands. It's negative where they overlap, and isn't given where the carriers are clearly free or a band is partly filled."], "members": [{"member": "1.56% of the Zn sites (3.4×10²⁰ cm⁻³)", "note": "In TASK and LAK it has a moment. In TASK and LAK its carriers are neither clearly free nor clearly bound. In TASK and LAK a band edge isn't well defined.", "TASK": -0.141}, {"member": "3.12% of the Zn sites (6.9×10²⁰ cm⁻³)", "note": "In r²SCAN, TASK and LAK it has a moment. In r²SCAN, TASK and LAK its carriers are neither clearly free nor clearly bound. In r²SCAN, TASK and LAK a band edge isn't well defined.", "TASK": 0.155, "LAK": -0.102}, {"member": "6.25% of the Zn sites (1.4×10²¹ cm⁻³)", "note": "In HSE06, r²SCAN, TASK and LAK it has a moment. In HSE06, r²SCAN, TASK and LAK its carriers are neither clearly free nor clearly bound. In HSE06, r²SCAN, TASK and LAK a band edge isn't well defined.", "HSE06": -0.221, "r²SCAN": -0.535, "TASK": 0.093, "LAK": -0.154}], "agreement": {"margin": 0.01, "all methods": {"on_each_member's_sign": {"agree": 0, "disagree": 2}, "on_each_pair's_order": {"agree": 1, "disagree": 0}}, "LAK against TASK": {"on_each_member's_sign": {"agree": 0, "disagree": 2}, "on_each_pair's_order": {"agree": 1, "disagree": 0}, "mean_difference": -0.252, "mean_absolute_difference_as_percent_of_the_mean_size": 203.2, "mean_absolute_difference_in_changes_between_members_as_percent_of_their_mean_size": 16.1}}}, {"quantity": "the lattice's mean linear strain over the dopants' density, in Å³", "methods_and_checks": ["r²SCAN in VASP 6.6.1 (our patched build): the stress of an ordered supercell, relaxed at the undoped lattice, over the host's stiffness. Against measured lattices, for 17 dopants in Si, Ge, diamond, GaAs, GaSb and two oxides, the median error in the strain over the dopants' density was 0.25 Å³, or 9%, with every sign right, which passed our check. In those oxides, Nb's in SrTiO₃ was 1% too large, and Sn's in In₂O₃ 37% too small. It has no layered host."], "members": [{"member": "1.56% of the Zn sites (3.4×10²⁰ cm⁻³)", "note": "In TASK and LAK it has a moment. In TASK and LAK its carriers are neither clearly free nor clearly bound. In TASK and LAK a band edge isn't well defined.", "r²SCAN": 4.07}, {"member": "3.12% of the Zn sites (6.9×10²⁰ cm⁻³)", "note": "In r²SCAN, TASK and LAK it has a moment. In r²SCAN, TASK and LAK its carriers are neither clearly free nor clearly bound. In r²SCAN, TASK and LAK a band edge isn't well defined.", "r²SCAN": 3.68}, {"member": "6.25% of the Zn sites (1.4×10²¹ cm⁻³)", "note": "In HSE06, r²SCAN, TASK and LAK it has a moment. In HSE06, r²SCAN, TASK and LAK its carriers are neither clearly free nor clearly bound. In HSE06, r²SCAN, TASK and LAK a band edge isn't well defined.", "r²SCAN": 3.58}]}]}